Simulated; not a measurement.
{"formula": "Li6H4O", "space_group": "Cmcm", "property": "effective masses", "method": {"name": "r²SCAN without spin–orbit coupling or phonons, as the bare bands' conductivity masses, averaged over each edge's carriers at 300 K", "program": "The DFT code and BoltzTraP2 26.3.1", "known_error": "In our tests against HSE06 with spin–orbit coupling, r²SCAN's mean masses were 8% off for the electrons of 12 semiconductors and 13% off for the holes of nine, which were mostly too light."}, "notes": ["A carrier's mass is the harmonic mean over directions.", "The distance to the next band is the least at one k-point, among the states within 0.1 eV of the edge.", "Values are capped at 50 mₑ. A heavier mass is only rough, and the interpolation's noise can make it far too light.", "Coordinates of k are in the reciprocal axes of the conventional cell.", "The remaining notes are on the crystal's structure and ground state.", "The gap in r²SCAN is typically 20 to 30% too narrow, by our tests."], "caution": "Some of these results are doubtful; see the notes after them.", "values": {"electron_mass_mₑ": 0.75, "electron_masses_by_direction_mₑ": {"along c": 0.47, "along a": 0.7, "along b": 2.3}, "electron_density_of_states_mass_mₑ": 2.3, "effective_density_of_conduction_states_at_300_K_per_cm3": 8.8e+19, "conduction_bottom_at": "zone-boundary point k = (0, 1, 0)", "distance_to_the_next_conduction_band_eV": 0.24, "hole_mass_mₑ": 1.8, "hole_masses_by_direction_mₑ": {"along a": 0.61, "along b": "over 50", "along c": "over 50"}, "hole_density_of_states_mass_mₑ": 11, "effective_density_of_valence_states_at_300_K_per_cm3": 9e+20, "valence_top_at": "Γ", "distance_to_the_next_valence_band_eV": 0.0}, "structure": {"cell": {"a": 2.818, "b": 9.38, "c": 13.67}, "sites": [["Li", "4a", 0, 0, 0], ["Li", "4c", 0, 0.2062, 0.25], ["Li", "8f", 0, 0.2739, 0.5909], ["Li", "8f", 0, 0.4337, 0.1704], ["O", "4c", 0, 0.8365, 0.25], ["H", "8f", 0, 0.0944, 0.132], ["H", "8f", 0, 0.3622, 0.0429]], "relaxed_in": "r²SCAN", "starting_structure": "a calculated one from the Alexandria database"}, "ground_state": {"method": "r²SCAN", "program": "dft", "energy_above_hull_meV_per_atom": 55, "magnetic_order": "none"}, "notes_on_the_results": {"notes": ["Holes, whose edge lies at Γ: 0.61 mₑ along a, 140 along b and 180 along c, with a harmonic mean of 1.80. Their density-of-states mass, with all bands and valleys, is 10.9 mₑ. Two bands meet at the edge, to within 5 meV.", "HSE06 puts the valence top at zone-boundary point k = (0.5, 0.5, 0), so the holes' masses may differ from these."]}, "run_times": {"this_property": ["r²SCAN single point with band energies, 6 runs (22 atoms, 54 k-points): from 5 s (bands at 72 k-points) to 16 s (bands at 280 k-points) on 16 vCPUs, summing to 53 s.", "r²SCAN single point with band energies (22 atoms, 54 k-points, bands at 2 k-points): 7 s on 4 vCPUs (Intel Xeon).", "BoltzTraP2, band interpolation and Boltzmann transport (22 atoms, 6 bands, 824 irreducible k-points): 55 s on 4 vCPUs (AMD EPYC).", "Together these used 18 vCPU-minutes."]}}